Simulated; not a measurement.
{"formula": "LiMn(SO4)(OH)", "space_group": "P2_1/c", "property": "magnetic ground state among collinear orders", "method": {"name": "r²SCAN+U (U = 1.7 eV on Mn)", "program": "dft", "known_error": "On oxides and halides with a U in our tests, it told rightly whether a magnet has a net moment or is an antiferromagnet in 158 of 184, missed measured ordered moments by 0.3 μB on average, and gave an order to 10 of 11 that really have none. Its competing phases and elements may have used one too. Put on one zero, their energies agreed within 0.13 meV per atom in nine of ten, but about one magnetic run in fifty ended in another state."}, "notes": ["The moments are spins alone, and a site's is that within a sphere whose radius is about 0.4 of its atom's shortest bond.", "In our tests on oxides of divalent Mn or Ni, the gap in r²SCAN with a U was mostly too narrow, by up to 1.8 eV."], "caution": "Some of these results are doubtful; see the notes after them.", "values": {"magnetic_order": "antiferromagnetic", "kind_of_order_is_decided_in_this_method": true, "net_moment_μB_per_formula_unit": 0.0, "site_moments_μB": {"Mn": [4.23, -4.23]}, "list_of_orders": [{"order": "the ground state's order (spins opposed in none of the Mn–Mn pairs at 3.21 Å, none at 3.52 Å, all at 3.73 Å and all at 8.52 Å)", "energy_meV_per_magnetic_atom": -18.2}, {"order": "spins opposed in none of the Mn–Mn pairs at 3.21 Å, none at 3.52 Å, all at 3.73 Å and none at 8.52 Å", "energy_meV_per_magnetic_atom": -18.2}, {"order": "spins opposed in half of the Mn–Mn pairs at 3.21 Å, half at 3.52 Å, all at 3.73 Å and all at 8.52 Å", "energy_meV_per_magnetic_atom": -14.0}, {"order": "spins opposed in all of the Mn–Mn pairs at 3.21 Å, all at 3.52 Å, all at 3.73 Å and none at 8.52 Å", "energy_meV_per_magnetic_atom": -9.6}, {"order": "parallel spins", "energy_meV_per_magnetic_atom": 0}]}, "structure": {"cell": {"a": 9.669, "b": 5.541, "c": 7.576, "beta": 109.87}, "sites": [["Li", "4e", 0.078, 0.0644, 0.3154], ["Mn", "4e", 0.4392, 0.2327, 0.371], ["H", "4e", 0.3249, 0.5039, 0.0927], ["S", "4e", 0.2055, 0.5643, 0.5094], ["O", "4e", 0.0961, 0.0831, 0.8662], ["O", "4e", 0.1522, 0.6866, 0.0057], ["O", "4e", 0.2324, 0.0429, 0.1979], ["O", "4e", 0.3471, 0.5627, 0.4703], ["O", "4e", 0.4218, 0.0691, 0.6241]], "relaxed_in": "r²SCAN+U (U = 1.7 eV on Mn)", "starting_structure": "a measured one from the Crystallography Open Database"}, "ground_state": {"method": "r²SCAN+U", "program": "dft", "energy_above_hull_meV_per_atom": 0}, "notes_on_the_results": {"notes": ["By their coarse meshes of k-points, the list's energies can be several meV off.", "Spins are parallel out to 3.52 Å, and opposed in all of the Mn–Mn pairs at 3.73 Å and in all at 3.79 Å. The spins form alternating (111) layers, 1.8 Å apart.", "This is the lowest state found from 14 collinear starts. The list's distances and energies, per Mn, are from rougher runs with fewer k-points, on the structure relaxed from parallel spins. With the full k-points, and relaxed only where that promised a gain, this state lies 18.2 meV per Mn below parallel spins. Relaxing this order promised next to no gain, so its structure is the one to which the parallel start relaxed. The list leaves out further states, from −9.6 up."]}}